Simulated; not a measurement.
{"formula": "UO2(SeO3)", "space_group": "P2_1/m", "property": "refractive index and optical absorption", "method": {"name": "r²SCAN+rVV10 by independent particles, moved to HSE06's gap, without excitons, local fields, phonons or spin–orbit coupling", "program": "dft", "known_error": "In our tests on 54 crystals with direct gaps over 1.2 eV, it missed the refractive index measured below the gap by 3% on average, while Abbe numbers were about a quarter too high, and absorption near the edge was often only half the measured."}, "notes": ["The onsets share the error of HSE06's gap.", "The remaining notes are on the crystal's structure and ground state.", "Where empty 5f levels set the gap, that in r²SCAN+rVV10 can be far narrower than a hybrid functional's, and we haven't tested it against measurement.", "With spin–orbit coupling a gap in r²SCAN+rVV10 is usually too narrow, so it needn't be nearer the real one than the gap without."], "caution": "Some of these results are doubtful; see the notes after them.", "values": {"refractive_index_at_long_wavelengths": 1.94, "electronic_permittivity": 3.75, "refractive_index_at_589_nm": 1.98, "refractive_index_at_589_nm_by_polarisation": {"at 39° from c": 1.94, "at 42° from a": 1.99, "along b": 2.0}, "birefringence_at_long_wavelengths": 0.057, "birefringence_at_589_nm": 0.065, "abbe_number": 31, "onset_of_direct_absorption_at_1_per_μm_eV": 4.34, "onset_above_band_gap_eV": 0.21, "onset_of_direct_absorption_at_10_per_μm_eV": 4.56, "direct_absorption_at_589_nm_per_μm": 0, "efficiency_of_an_ideal_solar_cell_0.5_μm_thick_by_direct_absorption_percent": 0.0}, "structure": {"cell": {"a": 4.231, "b": 9.284, "c": 5.282, "beta": 93.17}, "sites": [["U", "2a", 0, 0, 0], ["Se", "2e", 0.3944, 0.25, 0.6739], ["O", "2e", 0.0191, 0.25, 0.782], ["O", "4f", 0.0159, 0.0961, 0.29], ["O", "4f", 0.4991, 0.6041, 0.1406]], "relaxed_in": "r²SCAN+rVV10", "starting_structure": "a measured one from the Crystallography Open Database"}, "ground_state": {"method": "r²SCAN+rVV10", "program": "dft", "energy_above_hull_meV_per_atom": 0, "magnetic_order": "none"}, "notes_on_the_results": {"notes": ["Every transition is moved up by 1.76 eV, which makes the least direct gap 4.19 eV, as in HSE06. The band gap in HSE06 is 4.13 eV, and without phonons nothing is absorbed between the two.", "The transition across r²SCAN+rVV10's least direct gap, at Γ, is forbidden or nearly so: its Kane energy 2|p|²/m is under 0.01 eV. The first transition at that point whose mean Kane energy is 1 eV or more lies 2.89 eV higher.", "The polarisations' onsets lie close together: their spread, from where one reaches 1 per μm to where all do, is 0.08 eV.", "Up to 11 eV, the mean ε₂, smoothed, has peaks of 1.9 at 5.6 eV, 4.1 at 8.5 eV and 4.1 at 9.5 eV.", "Local fields would lower the index and the absorption most for light polarised perpendicular to its layers. In our tests on four layered semiconductors, that index less the one within the layers was 0.2 to 0.6 too high, so a large birefringence may be half the real one, and a small one many times too small or of the wrong sign. With an empty 5f shell, the real absorption can begin far under HSE06's gap. UO₃'s begins about 1 eV under it (Wei et al., Chem. Sci. 16, 6744, 2025), and uranyl salts absorb from 2.5 eV (Skrodzki et al., Sci. Rep. 8, 11629, 2018), though our HSE06 gives UO₂F₂ a gap of 5.0 eV. If p, d or f levels of uranium form a band edge, spin–orbit coupling mixes them, which can brighten a weak or forbidden transition, though not one that parity forbids. r²SCAN+rVV10 misplaces the f levels of uranium, so the transitions from or to them are unreliable.", "Spin–orbit coupling, which is left out, narrows the least direct gap by 0.32 eV, and may move the onsets by as much.", "A uranyl group also absorbs light from about 2.5 eV (Skrodzki et al., 2018, Sci. Rep. 8, 11629), by an excitation within the group, which a band gap leaves out."]}, "run_times": {"this_property": ["HSE06 single point with band energies (14 atoms, 48 k-points, bands at 1 k-point): 67 s on 16 vCPUs (AMD EPYC).", "r²SCAN+rVV10 single point with independent-particle optics, 2 runs (14 atoms, 80 k-points): 28 s (1 k-point for the optics, 45 empty bands) and 5.2 min (68 empty bands) on 4 vCPUs (AMD EPYC).", "Together these used 40 vCPU-minutes."]}}